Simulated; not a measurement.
{"formula": "Sc2Hf3N4", "space_group": "P-3m1", "property": "vacancy", "of": {"defect": "Hf vacancy", "site": ["Hf", "1a", 0, 0, 0], "charge": 0}, "method": {"name": "r²SCAN supercell, relaxed in a fixed cell", "program": "dft", "known_error": "In 25 pure metals the vacancy's energy was 0.3 eV from the measured one on average and up to 1.1 eV off; no alloy or metallic compound was checked, and of magnetic compounds only two oxides, whose O vacancies were 0.3 and 0.9 eV too high."}, "notes": ["It is in a supercell of 81 atoms that repeats every 9.6 Å.", "In the compound the chemical potential of Hf is at most its element's, and wherever it is lower, the vacancy costs less by as much.", "An element's sites are numbered in the order in which the structure lists them.", "The values leave out spin–orbit coupling."], "structure": {"cell": {"a": 3.199, "c": 12.966}, "sites": [["Sc", "2d", "1/3", "2/3", 0.2038], ["Hf", "1a", 0, 0, 0], ["Hf", "2d", "1/3", "2/3", 0.5992], ["N", "2c", 0, 0, 0.3006], ["N", "2d", "1/3", "2/3", 0.9038]], "relaxed_in": "r²SCAN", "starting_structure": "a calculated one from the Alexandria database"}, "values": {"formation_energy_with_its_atom_put_in_its_element_eV": 3.5, "the_same_with_no_atom_moved_eV": 5.62, "element_as": "hcp Hf (space group P6_3/mmc)", "change_of_net_moment_muB": 0.0}, "ground_state": {"method": "r²SCAN", "program": "dft", "energy_above_hull_meV_per_atom": 11, "magnetic_order": "none"}, "notes_on_the_results": {"notes": ["Of the sites that DFT relaxed, the cheapest is Hf1.", "Relaxing moves the nearest atoms: 6 N by 0.15 Å outwards.", "A learned potential (PET-OMat) gave DFT its first guesses, and found no other low minimum by pushing the atoms around this vacancy. Also relaxed: Hf2, 0.65 eV higher (its largest move is N's 0.12 Å). That comparison is only on the relaxation's coarser k-points."]}, "run_times": {"this_property": ["The learned potential PET-OMat, relaxations of a supercell with a vacancy (80 atoms, 2 defect positions): 41 s on 16 vCPUs (AMD EPYC).", "r²SCAN relaxation in a fixed cell, 5 runs (18 k-points, 5 steps): from 30 s (80 atoms) to 3.5 min (80 atoms, spin-polarised) on 16 vCPUs (AMD EPYC), summing to 8.5 min.", "r²SCAN single point, 10 runs: from 27 s (80 atoms, 18 k-points) to 2.7 min (80 atoms, 18 k-points, spin-polarised) on 16 vCPUs (AMD EPYC), summing to 17 min.", "r²SCAN single point (9 atoms, 162 k-points): 20 s on 4 vCPUs (AMD EPYC).", "Together these used 7.1 vCPU-hours.", "Its runs, timed or not, include those on the perfect crystal, but not any shared ones behind its element's energy."]}}